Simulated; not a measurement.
{"formula": "Ag2CdSnS4", "space_group": "I-42m", "property": "point defect", "of": {"defect": "S vacancy"}, "method": {"name": "HSE06 supercell at one k-point, with the atoms held where r²SCAN+rVV10 left them after a search in PBEsol, and corrected for its size", "program": "VASP 6.6.1, with our DFT code for the band gap and the permittivities, and pydefect 0.10.1 for the correction", "known_error": "Seven anion vacancies' levels were 0.5 eV from measured ones on average."}, "notes": ["Charges from +2 to 0 were calculated, in a supercell of 48 atoms whose images lie 10.8 Å apart. There, at one mean-value k-point, away from Γ, VASP relaxed seven defect structures with PBEsol, and then, with r²SCAN+rVV10, the best at each charge that the defect held. A relaxation stops, often at its first step in the second functional, once it is predicted to gain under 4 meV more in the first or 8 meV in the second, and that gain is counted. One that runs out of steps may have up to 50 meV left. The size correction (after Kumagai and Oba) uses a static permittivity of 9.0 to 10.2 by axis.", "Only the nearest neighbours are listed, so longer bonds may be left out.", "The remaining notes are on the crystal's structure and ground state.", "r²SCAN+rVV10 puts Cu's and Ag's filled d levels too high, so such a compound's gap is typically 0.6 to 1.1 eV too narrow, and can close."], "caution": "Some of these results are doubtful; see the notes after them.", "structure": {"cell": {"a": 5.705, "c": 11.887}, "sites": [["Ag", "4d", 0, 0.5, 0.25], ["Cd", "2a", 0, 0, 0], ["Sn", "2b", 0, 0, 0.5], ["S", "8i", 0.24, 0.24, 0.3784]], "relaxed_in": "r²SCAN+rVV10", "starting_structure": "a calculated one from the Alexandria database"}, "values": {"host_band_gap_eV": 1.31, "stable_charges": null, "transition_levels": [{"charges": "+2/0", "above_valence_band_eV": 0.34, "below_conduction_band_eV": 0.97}]}, "ground_state": {"method": "r²SCAN+rVV10", "program": "our DFT code", "energy_above_hull_meV_per_atom": 13, "magnetic_order": "none"}, "notes_on_the_results": {"notes": ["VASP then ran HSE06 on three of the defect's structures and on the perfect cell, with the atoms held. Those are the states that were stable in r²SCAN or might become so, and the hybrid hasn't tested any other charge. The valence-band top is the perfect cell's highest level, moved by r²SCAN's step from its k-point to the true top, and the gap of 1.3 eV is HSE06's by our DFT code. These values leave out spin–orbit coupling, which narrows the ground state's gap by 0.03 eV.", "The study in r²SCAN has these doubts. A separate search, for the crystal's doping limits, found this defect lower, with a formation energy at the valence-band top of 2.72 eV at a charge of −1. So which charges are stable isn't settled, nor is any level or energy that this undercuts. The hybrid ran only on its structures, so a level beside a charge of −1 isn't settled here either.", "As the Fermi level rises through the gap, the defect's charge seems to go from +2 to 0. (+2/0) lies 0.34 eV above the valence-band top and 0.97 eV below the conduction-band bottom. It takes more than one electron at once (negative U), and there the charge +1 lies 0.41 eV higher. No negative state was found to be stable in the gap.", "Counting from the valence-band top, the study from r²SCAN+rVV10's energies, in the same gap, has (+2/0) at 0.28 eV.", "At a charge of +2, one Sn atom nearby moves 1.1 Å away from the site, and then has 3 S at 2.37 Å. At a charge of 0, its nearest Sn (at first 2.42 Å away) moves about 0.6 Å inwards, its 2 nearest Ag (at first 2.53 Å away) move about 0.6 Å outwards, and its nearest Cd (at first 2.55 Å away) moves about 0.65 Å outwards.", "No run was made at a negative charge, since the search stops where PBEsol shows no level of the defect's own for more electrons, so such a state isn't ruled out.", "The remaining notes are on the crystal's structure and ground state.", "Another structure of this formula, one from OQMD in space group Pc, lies 7 meV per atom below the crystal."]}, "run_times": {"this_property": ["Our DFT code, r²SCAN single point, 2 runs (8 atoms): 8 s (75 k-points) and 12 s (200 k-points) on 4 vCPUs (AMD EPYC).", "Our DFT code, r²SCAN single point with band energies, 3 runs (8 atoms): from 11 s (5×5×5 k-mesh, bands at 4 k-points) to 25 s (147 k-points, bands at 70 k-points) on 4 vCPUs (AMD EPYC), summing to 48 s.", "Our DFT code, HSE06 single point with band energies (8 atoms, 75 k-points, bands at 1 k-point): 40 s on 16 vCPUs (AMD EPYC).", "Our DFT code, r²SCAN DFPT Γ-point phonons, permittivity and Born charges with their ground state (8 atoms, 200 k-points, 600-point k-mesh for the density and further k-points of its own for the field's response): 59 s on 16 vCPUs (AMD EPYC).", "pydefect, finite-size charge corrections, 12 runs: 2 to 5 s each on 4 vCPUs, summing to 29 s.", "Its runs, timed or not, include those on the perfect crystal, and the semilocal search for the defect's structures."]}}